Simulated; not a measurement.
{"formula": "La2Ni4AgAs3", "space_group": "P-4m2", "property": "relaxed structure and formation energy", "method": {"name": "r²SCAN", "program": "our DFT code", "known_error": "On compounds other than oxides and halides in our tests, it missed measured formation enthalpies by 0.06 eV per atom and volumes by 1.6% on average. Its competing phases and elements may have used any of our builds. Put on one zero, their energies agreed within 0.13 meV per atom in nine of ten, but about one magnetic run in fifty ended in another state."}, "notes": ["The hull is built from a list of measured and predicted phases of these elements, in the same method. Most of those were relaxed by a learned potential and then loosely by DFT, which in a few left the potential's cell as it was.", "In our tests the cohesive energies of 22 transition metals missed by 0.4 eV per atom on average, and a compound carries its elements' errors in proportion.", "The states at the Fermi level are averaged over about 0.1 eV.", "A label such as Ni1 counts that element's sites, in the structure's order.", "The formation energy is relative to double hcp La, ferromagnetic fcc Ni, fcc Ag and black As (not its usual form).", "Our list of phases has no other structure of this formula, so none was compared."], "values": {"formation_energy_eV_per_atom": -0.757, "energy_above_hull_meV_per_atom": 78, "cohesive_energy_eV_per_atom": 4.55, "band_gap_eV": 0.0, "states_at_fermi_level_per_eV_per_atom": 0.47, "unenhanced_sommerfeld_coefficient_mJ_per_K2_per_mol_of_atoms": 1.12, "density_g_per_cm3": 8.13, "volume_Å3_per_atom": 17.26, "magnetic_order": "none", "dimensions_of_bonding": 3, "is_polar": false, "nearest_neighbours_Å": {"Ni–As": 2.35, "Ni–Ag": 2.47, "La–Ni": 3.14}, "neighbours": {"La": "8 Ni (4 at 3.14 and 4 at 3.23 Å), 6 As (4 at 3.19 and 2 at 3.28 Å) and 2 Ag at 3.28 Å [1 more As at 3.54 Å]", "Ni1 and Ni2": "4 As at 2.44 Å, 4 Ni at 2.99 Å and 4 La at 3.14 Å [NiAs₄ tetrahedron, angles 104 to 120°]", "Ni3": "3 As (1 at 2.35 and 2 at 2.47 Å), 2 Ag at 2.47 Å and 4 La at 3.23 Å", "Ag": "4 Ni at 2.47 Å, 4 As at 2.99 Å and 4 La at 3.28 Å", "As1": "4 Ni at 2.47 Å, 4 Ag at 2.99 Å and 4 La at 3.28 Å", "As2": "5 Ni (1 at 2.35 and 4 at 2.44 Å) and 4 La at 3.19 Å"}, "lowest_mixture_of_other_formulas": [{"formula": "LaNi5As3", "space_group": "Cmcm", "share_of_atoms": 0.45, "formation_energy_eV_per_atom": -0.63, "structure_is_by_analogy": true}, {"formula": "LaAs", "space_group": "Fm-3m", "share_of_atoms": 0.3, "formation_energy_eV_per_atom": -1.838, "structure_is_from": "the Materials Project"}, {"formula": "Ni", "share_of_atoms": 0.15}, {"formula": "Ag", "share_of_atoms": 0.1}], "energy_above_that_mixture_meV_per_atom": 78}, "structure": {"cell": {"a": 4.225, "c": 9.671}, "sites": [["La", "2g", 0, 0.5, 0.24], ["Ni", "1a", 0, 0, 0], ["Ni", "1b", 0.5, 0.5, 0], ["Ni", "2g", 0, 0.5, 0.6317], ["Ag", "1c", 0.5, 0.5, 0.5], ["As", "1d", 0, 0, 0.5], ["As", "2g", 0, 0.5, 0.8743]], "relaxed_in": "r²SCAN", "before_relaxation": {"source": "a guess, made by putting other elements into a known structure and scaling its cell", "space_group": "P-4m2", "cell": {"a": 4.255, "c": 9.704}, "sites": [["La", "2g", 0, 0.5, 0.2487], ["Ni", "1a", 0, 0, 0], ["Ni", "1b", 0.5, 0.5, 0], ["Ni", "2g", 0, 0.5, 0.6177], ["Ag", "1c", 0.5, 0.5, 0.5], ["As", "1d", 0, 0, 0.5], ["As", "2g", 0, 0.5, 0.8685]]}}, "repeats": [{"of": "relaxation and ground state", "report": ["VASP relaxed La₂Ni₄AgAs₃ again in r²SCAN, from our DFT code's structure but with its own starting spins, with VASP's own PAW files and energies of the elements. Our DFT code's values are in brackets.", "It has space group P-4m2, with a = 4.223 Å (4.225 Å), c = 9.659 Å (9.671 Å), and no atom shifted by more than 0.007 Å within the cell.", "Formation energy: −0.759 eV per atom (−0.757).", "Volume: 17.22 Å³ per atom (17.26).", "Gap: 0.00 eV (0.00)."], "run_times": {"this_calculation": ["The learned potential PET-OMat, finite-difference Hessian to precondition DFT's relaxation (10 atoms): 10 s on 4 vCPUs (Intel Xeon)."]}}], "notes_on_the_results": {"notes": ["DFT reaches this structure both by itself and after a learned potential has taken the relaxation's first steps. No distortion of lower symmetry was looked for, except any that an order of spins or orbitals brings, so the crystal may be unstable against one.", "Through its 6 As, La shares faces with 2 La, edges with 2 La, 9 Ni and 2 Ag, and corners with 8 La (La–As–La 126 to 139°), 10 Ni and 4 Ag. Through their 4 As, Ni1 and Ni2 each share edges with 4 La and 4 Ni, and corners with 8 La and 8 Ni (Ni–As–Ni 120°). Through its 3 As, Ni3 shares edges with 5 La and 2 Ag, and corners with 2 La, 10 Ni (Ni–As–Ni 105 to 120°) and 4 Ag. Through its 4 As, Ag shares edges with 4 La, 4 Ni and 4 Ag, and corners with 8 La, 8 Ni and 4 Ag (Ag–As–Ag 180°).", "The LaNi₅As₃ in the mixture lies 20 meV per atom below a measured form, which is in space group Pnma (COD 7222508).", "No lower state came from starting with parallel or opposed spins."]}, "run_times": {"relaxation_and_ground_state": ["The learned potential PET-OMat, first guess at the structure, which DFT may not use (10 atoms): 8 s on 4 vCPUs (Intel Xeon).", "Our DFT code, r²SCAN single point, 13 runs: from 15 s (10 atoms, 196 k-points, light settings) to 63 s (20 atoms, 98 k-points, spin-polarised, light settings) on 4 vCPUs (AMD EPYC), summing to 5.8 min.", "Our DFT code, r²SCAN single point (20 atoms, 128 k-points, spin-polarised, light settings): 40 s on 16 vCPUs (AMD EPYC).", "Our DFT code, r²SCAN relaxation (10 atoms, 256 k-points, 5 steps): 10 s on 16 vCPUs (AMD EPYC).", "Our DFT code, r²SCAN relaxation (10 atoms, 100 k-points, 5 steps): 21 s on 4 vCPUs (AMD EPYC).", "Our DFT code, r²SCAN single point with band energies (10 atoms, 256 k-points, bands at 144 k-points): 19 s on 16 vCPUs (Intel Xeon).", "Together these used 44 vCPU-minutes."]}}